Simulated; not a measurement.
{"formula": "ScPd5B", "space_group": "P4/mmm", "property": "orbital make-up of the electronic states", "method": {"name": "r²SCAN, with Löwdin's projections of the states", "program": "our DFT code", "known_error": "In our tests on 61 crystals, our DFT code and VASP agreed within 0.05 eV on a centre and 1 point on a share nine times in ten, but another choice of orbitals often changes a share by 10 to 60% of itself, and typically moves a centre by 0.1 eV, or by 0.3 for an early metal's d and 0.7 for a metal's p."}, "notes": ["Our DFT code projects the states on free atoms' orbitals, made orthogonal by Löwdin's method, and our own script averages over energy, so counts and shares are approximate.", "A shell's centre is the mean energy of the middle 80% of its filled states, over all its element's atoms, and its marks are the means around their 10% and 90% points. Its count includes its share of the bonds, so a formally empty shell has one too.", "Energies are from the Fermi level, and states are counted down to −12 eV, or −17 for Sc 3d and B 2p. A shell may have gaps between its marks, so its centre is a mean and needn't be a level. Weight in a distant band can pull a mark far out, and the centre too.", "Densities of states are of both spins, and are converged to about 5%, except beside narrow peaks and in dips. Those at the Fermi level are averaged over about 0.1 eV, so beside a steep edge they take in its tail.", "The rest of the states lies in shells that aren't named, such as most elements' outer s, or in no orbital, as between the atoms. Most metals' empty p shells aren't projected on, so their neighbours' counts and shares take in part of that weight.", "The d shell of Sc is wide enough to take in part of the neighbours' states, so its weight in the filled states and at the Fermi level can be too high."], "structure": {"cell": {"a": 3.821, "c": 6.852}, "sites": [["Sc", "1a", 0, 0, 0], ["Pd", "1c", 0.5, 0.5, 0], ["Pd", "4i", 0, 0.5, 0.3068], ["B", "1d", 0.5, 0.5, 0.5]], "relaxed_in": "r²SCAN", "starting_structure": "a calculated one from the Alexandria database"}, "values": {"filled_shells": {"Sc 3d": {"electrons_per_atom": 1.7, "centre_eV": -2.46, "lower_mark_eV": -4.6, "upper_mark_eV": -0.4}, "Pd 4d": {"electrons_per_atom": 9.3, "centre_eV": -2.85, "lower_mark_eV": -4.8, "upper_mark_eV": -1.0}, "B 2p": {"electrons_per_atom": 2.4, "centre_eV": -3.67, "lower_mark_eV": -5.5, "upper_mark_eV": -0.6}}, "states_at_the_fermi_level_per_eV_per_atom": 0.39, "mean_states_per_eV_per_atom_in_ranges_from_the_fermi_level": {"−1.5 to 0 eV": 1.09, "−0.3 to 0 eV": 0.6, "0 to 0.3 eV": 0.28, "0 to 1.5 eV": 0.17}, "shares_at_the_fermi_level_percent": {"Pd 4d": 48, "Sc 3d": 16, "B 2p": 9, "the rest": 26}, "states_at_the_fermi_level_per_eV_per_atom_of_its_element": {"Sc 3d": 0.44, "Pd 4d": 0.26, "B 2p": 0.25}}, "ground_state": {"method": "r²SCAN", "program": "our DFT code", "energy_above_hull_meV_per_atom": 61, "magnetic_order": "none"}, "notes_on_the_results": {"notes": ["Within 1.5 eV of the Fermi level the density of states, per eV and atom and averaged over about 0.1 eV, is highest (1.82) at −1.25 eV. Within 1.5 eV of the Fermi level it is lowest (0.13) at +1.30 eV."]}, "run_times": {"this_property": ["Our DFT code, r²SCAN single point with density of states (7 atoms, 405 k-points, 2,890-point k-mesh for the density of states): 33 s on 4 vCPUs (Intel Xeon)."]}}